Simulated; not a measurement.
{"formula": "Ba2AgP2", "space_group": "C2/m", "property": "spin–orbit splittings at the band edges", "method": {"name": "r²SCAN with spin–orbit coupling", "program": "dft", "known_error": "In our tests on 11 semiconductors with no atom heavier than tellurium, r²SCAN's split-off energies were typically 5% under the measured ones (in Carrier and Wei, arXiv:cond-mat/0403409), while its gaps are usually too narrow, and its spin splittings have had only one test against measurement (Sakano et al., arXiv:1205.3005)."}, "notes": ["The bands, and so the gap, were made self-consistent with spin–orbit coupling, with no atom moved.", "The crystal has an inversion, which with time reversal keeps every level twofold, so no band's spins are split.", "Coordinates of k are in the reciprocal axes of the conventional cell."], "caution": "The crystal's structure or ground state is in some doubt; see the notes after the results.", "structure": {"cell": {"a": 11.709, "b": 4.44, "c": 11.238, "beta": 109.41}, "sites": [["Ba", "4i", 0.0872, 0, 0.408], ["Ba", "4i", 0.2995, 0, 0.8516], ["Ag", "4i", 0.426, 0, 0.1748], ["P", "4i", 0.0401, 0, 0.9216], ["P", "4i", 0.3446, 0, 0.3568]], "relaxed_in": "r²SCAN+rVV10", "starting_structure": "a calculated one from the Alexandria database"}, "values": {"r²SCAN_gap_without_the_coupling_eV": 0.12, "r²SCAN_gap_with_the_coupling_eV": 0.13, "valence_top_at": "zone-boundary point k = (1, 0, 0)", "conduction_bottom_at": "zone-boundary point k = (1, 0, 0)", "valence_spin_splitting_meV": 0, "valence_spin_splitting_coefficient_α_eV_Å": 0, "conduction_spin_splitting_meV": 0, "conduction_spin_splitting_coefficient_α_eV_Å": 0}, "ground_state": {"method": "r²SCAN+rVV10", "program": "dft", "energy_above_hull_meV_per_atom": 50, "magnetic_order": "none"}, "notes_on_the_results": {"notes": ["Without the coupling, neither edge is a threefold level that lies clear of the other bands, so no split-off energy is given.", "The remaining notes are on the crystal's structure and ground state.", "In r²SCAN+rVV10, a gap as narrow as this crystal's is often half the real one, or less."]}, "run_times": {"this_property": ["r²SCAN single point, 2 runs (10 atoms): 7 s (36 k-points) and 20 s (180 k-points) on 4 vCPUs (AMD EPYC).", "r²SCAN single point with band energies (10 atoms, 98 k-points, bands at 112 k-points): 7 s on 16 vCPUs (AMD EPYC).", "r²SCAN single point with band energies (10 atoms, 98 k-points, bands at 5 k-points): 13 s on 4 vCPUs (AMD EPYC).", "r²SCAN+SOC single point with band energies (10 atoms, 48 k-points, with a search for the band edges over many further k-points): 21 s on 16 vCPUs (Intel Xeon).", "Together these used 10 vCPU-minutes."]}}